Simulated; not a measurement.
{"formula": "Ca4NiAg", "space_group": "C2/c", "property": "Bader charges", "method": {"name": "r²SCAN, with Bader's analysis of the density", "program": "our DFT code", "known_error": "In our tests on over 100 crystals, our DFT code's and VASP's mean charges of an element differed by 0.01 e in the median, and by about 0.3 e at most, in perchlorates, where our DFT code's match a calculation with all the electrons."}, "notes": ["A Bader charge is not an oxidation state: in a salt it's usually smaller, and in an alloy it also counts how the atoms share the space.", "Our own script averages the atoms' charges, and gives any maximum of the density on a bond between two like atoms of a non-metal or metalloid to those atoms.", "Electrons between the atoms, as in an electride, count as an atom's unless the density has a maximum there."], "caution": "The crystal's structure or ground state is in some doubt; see the notes after the results.", "values": {"mean_charges_e": {"Ca": 1.15, "Ni": -2.21, "Ag": -2.4}, "mean_basin_volumes_Å3": {"Ca": 19.7, "Ni": 41.2, "Ag": 56.0}}, "structure": {"cell": {"a": 9.338, "b": 13.731, "c": 6.519, "beta": 122.59}, "sites": [["Ca", "8f", 0.12, 0.1749, 0.0929], ["Ca", "8f", 0.2093, 0.4394, 0.2829], ["Ni", "4e", 0, 0.0016, 0.25], ["Ag", "4e", 0, 0.6351, 0.25]], "relaxed_in": "r²SCAN", "starting_structure": "a calculated one from the Alexandria database"}, "ground_state": {"method": "r²SCAN", "program": "our DFT code", "energy_above_hull_meV_per_atom": 61, "magnetic_order": "antiferromagnetic", "kind_of_order_is_decided_in_this_method": false}, "notes_on_the_results": {"notes": ["The remaining notes are on the crystal's structure and ground state.", "The magnetic order is undecided, since the lowest states are too close to rank with confidence. DFT often gives a metal weak moments that the real one lacks, so this one's may not be real."]}, "run_times": {"this_property": ["Our DFT code, r²SCAN single point with Bader charges (24 atoms, 144 k-points, spin-polarised): 2.5 min on 16 vCPUs (AMD EPYC)."]}}